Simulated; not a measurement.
{"formula": "SrCaSn", "space_group": "Pnma", "property": "point defect", "of": {"defect": "Ca vacancy"}, "method": {"name": "HSE06 supercell at one k-point, with the atoms held where r²SCAN left them after a search in PBEsol, and corrected for its size", "program": "VASP 6.6.1, with our DFT code for the band gap and the permittivities, our DFT code for the step to the valence-band top, and pydefect 0.10.1 for the correction", "known_error": "This sort of defect wasn't checked systematically, but donors' levels deeper than 0.1 eV were 0.3 eV from measured ones on average, and anion vacancies' 0.5 eV. Any check of this hybrid's levels against measurement, here or in the notes, used r²SCAN's step from the supercell's highest filled level to the valence-band top. None was repeated with the hybrid's own step, which is used here. That step is calculated in our DFT code, and is taken to be the same in VASP."}, "notes": ["Charges from +4 to −2 were calculated, in a supercell of 48 atoms whose images lie 12.8 Å apart. There, at one mean-value k-point, away from Γ, VASP relaxed 21 defect structures with PBEsol, and then, with r²SCAN, the best at each charge that the defect held. A relaxation stops, often at its first step in the second functional, once it is predicted to gain under 4 meV more in the first or 8 meV in the second, and that gain is counted. One that runs out of steps may have up to 50 meV left. The size correction (after Kumagai and Oba) uses a static permittivity of 22 to 23 by axis.", "A shallow level's depth isn't the hybrid's own, since the model takes its mass and permittivity from the study in r²SCAN."], "caution": "Some of these results are doubtful; see the notes after them.", "structure": {"cell": {"a": 8.455, "b": 5.17, "c": 9.609}, "sites": [["Sr", "4c", 0.0211, 0.25, 0.1821], ["Ca", "4c", 0.1488, 0.25, 0.5714], ["Sn", "4c", 0.2652, 0.25, 0.8916]], "relaxed_in": "r²SCAN", "starting_structure": "a measured one from the Crystallography Open Database"}, "values": {"host_band_gap_eV": 0.67, "stable_charges": [3, -1, -2], "further_charges_may_be_stable": true, "transition_levels": [{"charges": "+3/-1", "above_valence_band_eV": 0.03, "below_conduction_band_eV": 0.64}, {"charges": "-1/-2", "above_valence_band_eV": 0.05, "below_conduction_band_eV": 0.62, "kind": "shallow acceptor"}]}, "ground_state": {"method": "r²SCAN", "program": "our DFT code", "energy_above_hull_meV_per_atom": 0, "magnetic_order": "none"}, "notes_on_the_results": {"notes": ["VASP then ran HSE06 on five of the defect's structures and on the perfect cell, with the atoms held. Those are the states that were stable in r²SCAN or might become so, and the hybrid hasn't tested any other charge. The valence-band top is the perfect cell's highest level, moved by HSE06's own step from its k-point to the true top, and the gap of 0.7 eV is HSE06's by our DFT code. These values leave out spin–orbit coupling, which narrows the ground state's gap by 0.04 eV. The step from the perfect cell's highest filled level to the valence-band top is 0.12 eV, by two HSE06 runs in our DFT code on r²SCAN's structures: the perfect supercell at its one k-point, and the crystal's own cell on a k-mesh. Having only one k-point shifts that level, usually downwards through the exact exchange, and counting the step from it cancels that error.", "A hybrid can put a charge's structures and spins in another order than r²SCAN does, and tends to favour bonds between anions. So any other one that r²SCAN had relaxed was to be repeated too, if by r²SCAN's differences of energy it would come within 0.2 eV of being stable in HSE06, within 0.5 eV at a charge that HSE06 hadn't yet run, or within 0.8 eV where it has more such bonds than r²SCAN's choice. None came so near.", "As the Fermi level rises through the gap, the defect's charge goes from +3 to −1, then −2. (+3/−1) lies 0.03 eV above the valence-band top and 0.64 eV below the conduction-band bottom. It takes more than one electron at once (negative U), and there the charge +2 lies 0.04 eV higher, +1 lies 0.38 eV higher and 0 lies 0.01 eV higher by a hydrogen-like estimate. (−1/−2) is shallow: no deeper state of its hole was found, and a hydrogen-like model with a calculated band mass of 0.45 free-electron masses binds it by roughly 0.047 eV.", "Counting from the valence-band top, the study from r²SCAN's energies, in the same gap, has (0/−1) shallow, about 0.012 eV from the valence-band top by a hydrogen-like model; (−1/−2) shallow, about 0.047 eV from the valence-band top by a hydrogen-like model.", "At a charge of −2, its 4 nearest Sn (at first 3.19 to 3.26 Å away) move about 0.1 Å outwards, its 3 nearest Sr (at first 3.79 to 3.89 Å away) move about 0.25 Å inwards, and its 2 nearest Ca (at first 3.86 Å away) move about 0.05 Å inwards. At a charge of +3, with one unpaired electron, one Sn atom nearby moves 3.1 Å, into the empty site, and then has 3 Sn at 3.10 to 3.16 Å, 1 Ca at 3.58 Å and 3 Sr at 3.74 Å.", "In HSE06 some of the charge is in a band at a charge of −1, so that state is left out.", "At a charge of 0 or above, the vacancy's holes can bond the anions around it in many ways. So further starting structures brought those anions together, or moved one towards the empty site. The most promising new structures, if any, were also relaxed in r²SCAN, and count where it finds them clearly lower. A still lower one isn't ruled out. That near the valence-band top, and at so high a charge, (+3/−1) may not lie in the gap at all, given the error of the correction for the cell's size.", "These further numbers aren't settled. A state at a charge of −1 isn't counted, since some of the charge is in a band. If it is counted, then by HSE06's own states, at +3, +2, +1, −1 and −2, (−1/−2) lies 0.23 eV above the valence-band top. The energy of so spread a hole depends on the cell. At its one k-point, the perfect crystal's highest filled level lies 0.12 eV below the valence-band top, and the hole gains up to 0.08 eV by exchange with itself.", "At a charge of +3 it has in effect become Sn on Ca's site beside a vacancy of Sn. No barrier to that change was calculated, so a plain vacancy may persist, with other levels. Only the nearest neighbours are listed, so longer bonds may be left out.", "A charge of 0 came out stable in r²SCAN, and here its energy is only an estimate, so the level that skips it may be false.", "The remaining notes are on the crystal's structure and ground state.", "At its size, the gap in r²SCAN is typically 20 to 40% too narrow, by our tests, and can be under half the real one."]}, "run_times": {"this_property": ["Our DFT code, r²SCAN single point, 2 runs (12 atoms): 11 s (24 k-points) and 19 s (90 k-points) on 4 vCPUs (AMD EPYC).", "Our DFT code, HSE06 single point with band energies (12 atoms, 54 k-points, bands at 4 k-points): 2.5 min on 32 vCPUs (AMD EPYC).", "Our DFT code, r²SCAN single point with band energies (12 atoms, 54 k-points, bands at 4 k-points): 13 s on 4 vCPUs (AMD EPYC).", "Our DFT code, r²SCAN DFPT Γ-point phonons, permittivity and Born charges with their ground state (12 atoms, 90 k-points, further k-points of its own for the field's response): 2.3 min on 16 vCPUs (AMD EPYC).", "pydefect, finite-size charge corrections, 26 runs: 2 to 3 s each on 4 vCPUs, summing to 58 s.", "Our DFT code, HSE06 single point of the perfect supercell for the step to the valence-band top (48 atoms, 1 k-point): 22 s on 16 vCPUs (Intel Xeon).", "Our DFT code, HSE06 single point with band edges for the step to the valence-band top (12 atoms, 45 k-points): 22 s on 16 vCPUs (Intel Xeon).", "Its runs, timed or not, include those on the perfect crystal, and the semilocal search for the defect's structures."]}}